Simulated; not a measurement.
{"formula": "Rb2Ag2GeSe4", "space_group": "Fddd", "property": "band gap", "method": {"name": "HSE06, without phonons or spin–orbit coupling, but for the values that name the coupling", "program": "dft", "known_error": "In our tests on 80 compounds of Cu or Ag, HSE06 missed the measured gap by 0.35 eV on average, and was usually too narrow."}, "notes": ["HSE06's band edges were sought on its k-mesh, at points where the ground state's bands lie at or near their edges, and where its own levels pointed to a narrower gap. So a place that symmetry doesn't fix is usually taken from those bands, and is only rough.", "Coordinates of k are in the reciprocal axes of the conventional cell."], "values": {"band_gap_eV": 2.19, "gap_type": "indirect", "valence_top_at": "near k = (0.27, 0, 0)", "conduction_bottom_at": "Γ", "least_direct_gap_eV": 2.23, "least_direct_gap_at": "Γ", "band_gap_with_spin_orbit_eV": 2.18}, "measured": ["Measured on Rb2Ag2GeSe4 (orthorhombic): band gap 1.83 eV."], "structure": {"origin_choice": 2, "cell": {"a": 6.597, "b": 13.865, "c": 22.554}, "sites": [["Rb", "16g", 0.125, 0.125, 0.3106], ["Ag", "16g", 0.125, 0.125, 0.5549], ["Ge", "8a", 0.125, 0.125, 0.125], ["Se", "32h", 0.0713, 0.2694, 0.4355]], "relaxed_in": "r²SCAN+rVV10", "starting_structure": "a calculated one from the Open Quantum Materials Database"}, "ground_state": {"method": "r²SCAN+rVV10", "program": "dft", "energy_above_hull_meV_per_atom": 0, "band_gap_eV": 1.61, "magnetic_order": "none"}, "notes_on_the_results": {"notes": ["At their nearest, the two edges' k-points lie 0.25 Å⁻¹ apart.", "The gap with spin–orbit coupling is HSE06's, less the 0.01 eV that the coupling takes from the gap in r²SCAN on this structure."]}, "run_times": {"this_property": ["HSE06 single point with band energies (18 atoms, 24 k-points, bands at 2 k-points): 34 s on 32 vCPUs (Intel Xeon).", "r²SCAN single point, 2 runs (18 atoms): 21 s (20 k-points) and 42 s (81 k-points) on 4 vCPUs (Intel Xeon).", "r²SCAN single point with band energies (18 atoms, 20 k-points, bands at 46 k-points): 26 s on 16 vCPUs (Intel Xeon).", "r²SCAN single point with band energies (18 atoms, 20 k-points, bands at 11 k-points): 33 s on 4 vCPUs (Intel Xeon).", "r²SCAN+SOC single point with band energies (18 atoms, 20 k-points, with a search for the band edges over many further k-points): 48 s on 16 vCPUs (Intel Xeon).", "Together these used 44 vCPU-minutes.", "Of these, the runs added for a study of the band edges with spin–orbit coupling (methods run: r²SCAN, r²SCAN+SOC) used 26 vCPU-minutes.", "A calculation may also rest on runs that weren't added for it."]}}